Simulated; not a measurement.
{"formula": "Pr3Ni13B2", "space_group": "P6/mmm", "property": "altermagnetism and spin splitting", "method": {"name": "r²SCAN", "program": "our DFT code", "known_error": "Its classing of a given order agreed with a second analysis for all 137 antiferromagnets in our tests, so it is as sure as the calculated order and structure."}, "notes": ["The class leaves out the moments of the 4f electrons that are held in the core, and so holds only while those have no order of their own.", "The remaining notes are on the crystal's structure and ground state.", "Pr is calculated as trivalent, with its 4f electrons held in the core, so their moment and levels are left out. Its PAW file is pslibrary's, regenerated with an added f projector that was set by agreement with VASP."], "caution": "The crystal's structure or ground state is in some doubt; see the notes after the results.", "values": {"is_altermagnet_without_4f_moments": false, "largest_spin_moment_within_a_sphere_without_4f_moments_μB": 0.49}, "structure": {"cell": {"a": 5.02, "c": 10.836}, "sites": [["Pr", "1a", 0, 0, 0], ["Pr", "2e", 0, 0, 0.3276], ["Ni", "3g", 0.5, 0, 0.5], ["Ni", "4h", "1/3", "2/3", 0.3196], ["Ni", "6i", 0.5, 0, 0.1326], ["B", "2c", "1/3", "2/3", 0]], "relaxed_in": "r²SCAN", "starting_structure": "a calculated one from the Materials Project"}, "ground_state": {"method": "r²SCAN", "program": "our DFT code", "energy_above_hull_meV_per_atom": 3, "magnetic_order_without_4f_moments": "antiferromagnetic", "kind_of_order_is_decided_in_this_method": false}, "notes_on_the_results": {"notes": ["In the calculated order, spins are parallel out to 6.64 Å, and opposed in all of the Ni2–Ni2 pairs at 6.93 Å and in none at 6.99 Å. An element's sites are numbered as they come in the structure. The real crystal's pattern can be another.", "It isn't an altermagnet, since a translation takes one spin's atoms to the other's, which makes the two spins' bands the same at every k-point. None of the orders that were searched is one.", "The remaining notes are on the crystal's structure and ground state.", "The magnetic order is undecided, since the lowest states are too close to rank with confidence. DFT often gives a metal weak moments, outside its 4f shells, that the real one lacks, so this one's may not be real. In the real crystal, ordered 4f spins can induce such weak moments, and set their order."]}}